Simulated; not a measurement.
{"formula": "Pd6In2Sb", "space_group": "P-62m", "property": "optical response and colour of a metal", "method": {"name": "r²SCAN", "program": "dft", "known_error": "In our tests on 21 metals, its reflectance near 633 nm missed the measured one by 4 percentage points in the median, but by 19 to 28 in copper, TiN and AuAl₂, and in an earlier test by 38 in VN."}, "notes": ["The spectrum is that of independent particles, without local fields or spin–orbit coupling. The free electrons' damping isn't calculated, but taken as 0.1 eV. The transitions between bands are smeared by 0.1 eV, and their lifetimes, which would smooth peaks and dips, are left out.", "A reflectance is a flat surface's at normal incidence, and the colour is that of its mirror reflection in daylight. They and ε are means over polarisations. The film is free-standing and has that mean ε, and the sunlight is AM1.5G. The sphere is far smaller than the wavelength, and a value for a range is a mean over photon energy.", "The lowest plasmon is taken as the first energy at which ε₁ rises through zero with an ε₂ under 2, or under 5 if that zero is sharp."], "values": {"unscreened_plasma_energy_of_free_electrons_eV": 4.92, "least_unscreened_plasma_energy_over_polarisations_eV": 4.8, "polarisation_of_plasmon_and_onset": "none, as they are those of the mean ε", "lowest_plasmon_eV": null, "interband_onset_eV": null, "reflectance_percent": {"450 nm": 51, "550 nm": 60, "633 nm": 58, "650 nm": 58}, "permittivity_at_633_nm": {"ε1": -3.4, "ε2": 19}, "interband_ε2": {"0.5 eV": 53, "0.75 eV": 36, "1 eV": 39, "1.25 eV": 23, "1.5 eV": 19, "2 eV": 19, "3 eV": 9.0, "5 eV": 5.7}, "plasmonic_quality_−ε1/ε2_at_633_nm": 0.18, "colour_CIELAB": {"L*": 81, "a*": -3, "b*": 7, "C*": 7}, "sunlight_absorbed_by_an_opaque_piece_percent": 38, "daylight_through_a_10_nm_film_percent": 26, "width_of_hyperbolic_range_eV": 0.0, "absorption_of_a_small_sphere_in_water_um2_per_um3": {"400 to 700 nm": 21, "700 to 1350 nm": 6.1}, "mean_interband_ε2_from_800_to_2500_nm": 33}, "structure": {"cell": {"a": 7.399, "c": 3.237}, "sites": [["Pd", "3f", 0.2842, 0, 0], ["Pd", "3g", 0.6227, 0, 0.5], ["In", "2c", "1/3", "2/3", 0], ["Sb", "1b", 0, 0, 0.5]], "relaxed_in": "r²SCAN", "starting_structure": "a calculated one from the Alexandria database"}, "ground_state": {"method": "r²SCAN", "program": "dft", "energy_above_hull_meV_per_atom": 42, "magnetic_order": "none"}, "notes_on_the_results": {"notes": ["The free electrons' plasma energy is 4.92 eV (4.8 across c and 5.2 along c). The mean ε₁ first rises through zero at 5.04 eV, but with an ε₂ of 5.6 that is too damped to count as a plasmon. The mean ε has no plasmon up to 24 eV.", "The mean ε₂ of the transitions between bands is already over 1 at 0.3 eV, the lowest energy that is looked at, so no onset is given.", "At 633 nm, by axis, ε is −7.8 + 18i across c and 5.6 + 21i along c. Depending on the polarisation, it reflects 62% across c and 51% along c, a contrast of 11 points.", "The absorption of a small sphere of it in water has no strong, clear peak between 0.5 and 5 eV, but rises to 69 μm² per μm³ by 5 eV. The sphere's plasmon needs ε₁ near −3.5 and a small ε₂.", "From 3.32 eV to 5.32 eV, ε₁ is negative for one polarisation and positive for another, and that is the widest of several such stretches. But to count as hyperbolic it has to be larger in size than ε₂ in both, and no such range is 0.05 eV wide. Within that stretch it comes nearest at 4.01 eV, where ε is −1.3 + 7.3i across c and 1.3 + 6.7i along c."]}, "run_times": {"this_property": ["r²SCAN single point with independent-particle optics (9 atoms, 468 k-points, 152 bands, k·p interpolation between the k-points): 2.0 min on 4 vCPUs (AMD EPYC)."]}}